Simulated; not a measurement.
{"step": "Ni(acac)* → Ni(CH3C(O)CHC(CH2)O)* + H*", "abbreviations": {"acac": "acetylacetonate, C5H7O2"}, "face": "Ni₂Al₃(10-11)", "about": "Part of a network of reactions for the thermal atomic layer deposition of Ni2Al3 on itself. The slab was cut from the crystal at rev-vdW-DF2's lattice (a = 4.023, c = 4.895 Å), and is 8.5 Å thick, with its lowest 56% of atoms held and Al outermost. In rev-vdW-DF2 it had the lowest surface energy of 27 endings of 9 low-index faces that aren't polar, each in its smallest cell, at chemical potentials midway between those of the film's equilibria with its two neighbouring solids. In rev-vdW-DF2's tests of this slab with Cl, CO and an adatom, a finer k-mesh than the energies' moved an energy of adsorption by up to 0.01 eV (0.9%), a wider cell (where the site was the same) by 0.01 eV (0.9%), and more held layers by 0.04 eV (2.9%), where the percentages are of those energies' mean size.", "method": "Plane-wave PAW DFT in our DFT code. rev-vdW-DF2 made the structures and vibrations, from starts that learned potentials proposed, and r²SCAN+rVV10, optB88-vdW and RPBE are single points on those structures. optB88-vdW is close kin to rev-vdW-DF2, so their agreement shows little, and RPBE has no dispersion, so it binds large fragments too weakly. A star marks what is adsorbed. Each fragment is alone in its cell on a clean face, where a film that grows is crowded and rough. Energies are electronic, with no zero-point energy unless they say so. The slab is Al60Ni30, with its lowest 50 atoms held, in a cell of 1.21 nm² by 25 Å, with a dipole correction. Its k-mesh is 2×2 shifted for structures and 3×3 for energies, which are extrapolated from a Gaussian smearing of 0.2 eV. Each energy had a search for lower electronic states. rev-vdW-DF2's also tested for a magnet, and the other methods have spin only where it found one. Wavenumbers are with the slab held still, so by the reduced mass the stretch of a bond to one of its atoms is too low, by up to about half where that atom is much the lighter. Reactants and products are each at their lowest found, and apart, from runs that aren't among those timed here. Atoms count as bonded within 1.22 times the sum of their covalent radii plus 0.1 Å, and hollows of different stacking aren't told apart.", "search": "The learned potential PET-MAD began 18 scans and 40 guesses with the bonds half made, and refined the lowest, which it also tried at 24 other places. Another learned potential climbed from 32 copies of the lowest tops. DFT tried 1 of the lowest paths, and a lower one may exist. Moves between sites and conformers are taken to be faster than the step. One calculator jumped between all these structures, which is the likely cause of any warning on its trajectory's energy.", "known_errors": ["Against 15 barriers of small molecules on Ru, Rh, Ir and NiAl, derived from measurements (three are those of functionals that match molecular beams, one of them RPBE), the mean absolute error was 0.41 eV (46% of the mean size) in rev-vdW-DF2, 0.50 (55%) in r²SCAN+rVV10, 0.35 (39%) in optB88-vdW and 0.16 (18%) in RPBE. On average rev-vdW-DF2 put the 7 from the gas 0.56 eV (77%) too low, the 5 splittings on the surface 0.29 eV (31%) too low and the 3 recombinations 0.28 eV (22%) too high. In rev-vdW-DF2, 29 differences between them of over 0.2 eV (0.87 on average) were 58% off, and 86% had the right sign. So rev-vdW-DF2 missed our pass mark (0.2 eV and 25%, with differences under 50% off and 85% right in sign). RPBE met it. Trends between faces are barely tested. No measured case had a halogen, a precursor or a large ligand, or was on Mo or a silicide.", "In all 26 whole reactions that were checked against tabulated enthalpies (of metal halides, carbonyls and RuO₄), all four methods put the way from the gaseous precursor to the film too far uphill, by a mean 1.6 to 1.9 eV a molecule (47% to 57% of the mean size). Their spread doesn't show this error, and how it's shared among the steps is unknown.", "A random 162 steps were searched again on PET-MAD alone, about three times as hard and from another seed. In rev-vdW-DF2 its top was over 0.1 eV lower (about 14% of a typical barrier) in 24, and that much higher in 11. Only 10 of the lower ones were converged saddles that lead to the products, and those were at most 0.5 eV lower.", "As a test of the program alone, VASP made r²SCAN+rVV10 single points on the same structures for 1099 steps of smaller fragments without spin. Its barriers differed from our DFT code's by a mean 0.004 eV (0.6% of their mean size), and by at most 0.03."], "outcome": "The top is a saddle that was converged on DFT's forces, with a negative curvature along its mode. DFT relaxations from its two sides gave the structures before and after it. Those could stop at 0.05 eV/Å, so either may be a shelf and no true minimum.", "top_above_the_reactants_eV": {"rev-vdW-DF2": 0.31, "r²SCAN+rVV10": 0.29, "optB88-vdW": 0.35, "RPBE": 0.35, "range": "0.06 eV, 18% of their mean size (0.06 eV without RPBE)"}, "reaction_energy_eV": {"rev-vdW-DF2": 0.0, "r²SCAN+rVV10": -0.07, "optB88-vdW": -0.08, "RPBE": 0.27, "range": "0.35 eV, 333% of their mean size (0.08 eV without RPBE)", "signs": "differ, but only by RPBE's"}, "rates": {"about": "By transition-state theory, at kT/h over the highest in free energy of the top and the two sides, with no tunnelling, diffusion or count of equivalent paths. Where two fragments meet, a constant is per site, and is to be multiplied by both coverages. The adsorbate's atoms vibrate harmonically on a rigid slab, with imaginary modes and those under 50 cm⁻¹ raised to that, which understates the entropy of what is loosely bound.", "°C": [200, 300, 400], "forward": {"rev-vdW-DF2_zero_point_change_to_the_top_eV": -0.11, "rev-vdW-DF2_prefactor_over_the_top_at_300_°C_per_s": "2.0e+12", "log10_rate_constant_per_s": {"rev-vdW-DF2": [10.1, 10.5, 10.8], "r²SCAN+rVV10": [10.3, 10.7, 10.9], "optB88-vdW": [9.6, 10.1, 10.5], "RPBE": [9.7, 10.2, 10.5], "range": [0.7, 0.6, 0.4], "range_without_RPBE": [0.7, 0.6, 0.4]}}, "backward": {"rev-vdW-DF2_zero_point_change_to_the_top_eV": 0.03, "rev-vdW-DF2_prefactor_over_the_top_at_300_°C_per_s": "1.7e+13", "log10_rate_constant_per_s": {"rev-vdW-DF2": [9.5, 10.2, 10.7], "r²SCAN+rVV10": [9.0, 9.8, 10.3], "optB88-vdW": [8.3, 9.2, 9.8], "RPBE": [12.0, 12.3, 12.4], "range": [3.7, 3.1, 2.6], "range_without_RPBE": [1.2, 1.0, 0.9]}}}, "in_rev-vdW-DF2": {"apart": {"Ni(acac)*": "Ni to 4 Al; C to 1 Al; O to 2 Al; O to 1 Al", "Ni(CH3C(O)CHC(CH2)O)*": "Ni to 4 Al; C to 1 Al (×3); O to 2 Al", "H*": "H to 1 Al"}, "along_the_path": {"before": {"eV_against_the_top_on_the_structures_mesh": -0.2, "parting_C2–H4_Å": 1.17, "bonded": "Ni to 4 Al; C to 1 Al; O to 2 Al (×2)"}, "top": {"eV_against_the_top_on_the_structures_mesh": 0.0, "parting_C2–H4_Å": 1.54, "bonded": "Ni to 4 Al; O to 2 Al (×2)"}, "after": {"eV_against_the_top_on_the_structures_mesh": -0.48, "parting_C2–H4_Å": 2.47, "bonded": "Ni to 4 Al; H to 1 Al; O to 2 Al (×2)"}}, "at_the_top": {"bonds_to_the_slab_Å": {"Ni1–Al(s)": [2.38, 2.39, 2.41, 2.43], "O7–Al(s)": [1.92, 1.96], "O15–Al(s)": [1.92, 1.98]}, "own_bonds_Å": {"Ni1–C2": 2.04, "Ni1–H4": 1.55, "Ni1–C6": 2.08, "C2–C6": 1.45, "C6–O7": 1.43, "C6–C8": 1.45, "C8–C10": 1.35, "C10–C11": 1.49, "C10–O15": 1.39}, "bader_charge_e": -3.69, "bader_charges_e": {"Ni1": -1.55, "C2": -0.1, "C6": 0.32, "O7": -1.4, "C8": -0.01, "C10": 0.44, "C11": 0.04, "O15": -1.44}, "work_function_eV": {"clean": 3.87, "with_it": 3.54}, "largest_move_of_a_slab_atom_Å": 0.69, "wavenumbers_cm-1": "861i 73 94 139 167 175 183 194 227 243 250 312 359 400 405 423 451 496 537 580 664 787 804 868 897 991 1017 1042 1070 1114 1201 1248 1319 1361 1402 1412 1429 1627 1800 2902 2955 2993 3031 3068 3081", "structure_Å": "Ni1 0.00 0.00 1.49; C2 0.99 0.81 3.09; H3 0.64 0.44 4.06; H4 1.15 -0.54 2.38; H5 2.07 0.99 3.06; C6 0.16 1.83 2.47; O7 0.86 2.73 1.61; C8 -1.00 2.36 3.16; H9 -1.29 1.85 4.08; C10 -1.73 3.44 2.80; C11 -2.86 4.02 3.58; H12 -3.78 4.02 2.97; H13 -2.65 5.06 3.85; H14 -3.05 3.44 4.49; O15 -1.49 4.12 1.61; Al(s) -1.67 0.91 -0.01; Al(s) 1.59 -1.11 0.10; Al(s) 0.97 1.63 0.05; Al(s) -0.99 -1.69 0.09; Al(s) 0.14 4.16 0.49; Al(s) -2.49 3.57 0.06"}}, "run_times": ["a search for a fragment's poses with the learned potential PET-MAD (105 atoms): 977 s on 16 vCPUs (AMD EPYC).", "a search for a step's saddles with the learned potential PET-MAD (105 atoms): 1,525 s on 16 vCPUs (AMD EPYC).", "rev-vdW-DF2 search for a saddle and its ends in our DFT code, with the learned potential PET-MAD choosing the steps (105 atoms): 339 s on 16 vCPUs (AMD EPYC).", "rev-vdW-DF2 relaxation of a slab in our DFT code (90 atoms): 31 s on 16 vCPUs (AMD EPYC).", "rev-vdW-DF2 single point on a slab in our DFT code, with a search for lower electronic states, 3 runs (90 to 105 atoms): 43 to 650 s each on 16 vCPUs (Intel Xeon).", "r²SCAN+rVV10 single point on a slab in our DFT code, with a search for lower electronic states, 2 runs (90 to 105 atoms): 135 to 149 s each on 16 vCPUs (AMD EPYC).", "optB88-vdW single point on a slab in our DFT code, with a search for lower electronic states, 2 runs (90 to 105 atoms): 32 to 113 s each on 16 vCPUs (AMD EPYC, Intel Xeon).", "RPBE single point on a slab in our DFT code, with a search for lower electronic states, 2 runs (90 to 105 atoms): 34 to 42 s each on 16 vCPUs (AMD EPYC).", "searches for saddles and their ends with a learned potential, and not DFT (105 atoms): 23 s on one shared H100.", "rev-vdW-DF2 force constants of an adsorbate by finite differences in our DFT code, 3 runs (105 atoms): 362 to 569 s each on 16 vCPUs (AMD EPYC)."]}